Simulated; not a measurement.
{"subject": "Diffusion of one Ru adatom on two layers of pseudomorphic Co on Cu(100)", "series": ["Adatoms on two layers of pseudomorphic Co on Cu(100), in which the adatom changes", "Ru adatoms on Cu(100), with a pseudomorphic cap beneath them, in which the cap changes"], "substrate": "The cell has Co₃₂Cu₆₄ and one adatom, in 10.08 × 10.08 Å at 90°, and is 24.4 Å high. It was cut from the fcc crystal (a = 3.564 Å in PBEsol), with close-packed rows along x, and its lowest 32 atoms are held. The added element's arrangement is a chosen model, begun on the sites that continue the metal's own stacking, and wasn't compared with others, such as mixed, clustered or misfitted ones. In PBEsol the slab's moments of over 0.3 μB are all parallel. The clean slab was relaxed in each semilocal method, also from one random shake, which found nothing lower by over 0.02 eV. No other reconstruction was tried, whatever the real face does.", "method": {"PBEsol": "Plane-wave PAW in the DFT code, with a cutoff of 420 eV (the middle of a smooth one), 3 × 3 k-points centred on Γ, Gaussian smearing of 0.15 eV extrapolated to zero, and a dipole correction. Spin is collinear, with a free moment. Each site and saddle is converged to 0.03 eV/Å on DFT's own forces, and each saddle's DFT curvature along its path is negative or nearly zero, unless a doubt says otherwise. Forces had an SCF tolerance of 1e-6 eV an atom, which is looser than the default. Each energy had the default, and the program's search for lower electronic states. In a magnetic slab that search keeps the order of the slab's moments.", "r²SCAN+rVV10": "Converged in the same way at its own lattice constant (-0.1%), with a cutoff of 510 eV. Its points began at PBEsol's, and it had no search of its own for other sites or paths.", "RPBE": "Converged in the same way at its own lattice constant (+3.1%), with a cutoff of 420 eV. Its points began at PBEsol's, and it had no search of its own for other sites or paths.", "search": "The learned potential PET-OMat-S v1.0.0, corrected to this case's 20 PBEsol points, proposed the structures. From 5 unlike places it found 1 site and traced 1 path between sites, and 2 exchanges with one surface atom, of which DFT followed the lowest if it came within about 0.6 eV of the hops. Every energy here is DFT's, but which sites a saddle joins, and the stability of each point in other directions, rest on that corrected potential.", "left_out": "The energies have no zero-point or thermal part, and no spin–orbit coupling. The cell is neutral, and the surface has no defects but those named."}, "known_errors": ["No measurement on a strained, capped, alloyed or partly covered metal was compared. Against 87 measured barriers on flat faces, mostly of metals, r²SCAN+rVV10's median error is 26% (0.08 eV), more often too high than too low, which misses our mark of 20%. Between cases that share an adatom or a substrate and differ by over 0.1 eV, it has the right order in 169 of 186 pairs, with a mean error of 47% of the mean difference. The measurements have errors too, and those of different laboratories sometimes differ severalfold. On the 67 that all three have, the median errors are 25% in r²SCAN+rVV10, 26% in PBEsol and 19% in RPBE.", "Against 26 measured adsorption energies of metal atoms, nearly all on metals, r²SCAN+rVV10's median error is 26% (0.53 eV; always guessing the measured median gives 15%), and it binds too strongly in 21. That misses our mark of 10%.", "A harder search from other starts, begun on another potential, was made for 24 random cases of this sort. It changed none of 31 barriers by over 0.03 eV, and 2 more had a value in only one of the searches. Rearranged structures are only met by chance, and it met one over 0.1 eV below the usual search's lowest in 1 of those cases. In one its lowest site was 1.6 eV (20%) higher.", "In 15 random cases on flat metals, two more layers with a finer k-mesh and more vacuum changed barriers by a mean of 0.01 eV (2% of their mean size) and at most 0.03 eV, and adsorption energies by a mean of 0.04 eV (1% or less of their mean size) and at most 0.14 eV. In 1 case the larger cell gave no barrier. In one more the two cells' lowest sites were unlike structures, 2.8 eV apart.", "In 11 random cases on flat metals, a wider cell changed barriers by a mean of 0.01 eV (3% of their mean size) and at most 0.07 eV, and adsorption energies by a mean of 0.04 eV (1% of their mean size) and at most 0.11 eV. In one more the two cells' lowest sites were unlike structures, 1.1 eV apart."], "meanings": "An adsorption energy is from the clean slab and the free atom, and is negative where the atom binds. A barrier for hopping is the highest saddle on the lowest route that was found from the adatom's lowest site to a copy of it, less that site's energy. A structure counts as rearranged, and not as a site, if an atom of the slab has left its place, or if the adatom lies over 2 Å below where it would touch the slab from above (by covalent radii). In an exchange the adatom takes a surface atom's place, and that atom becomes the adatom. Its barrier also counts from the lowest site.", "energies_eV": {"barrier for hopping, in the easiest direction": {"PBEsol": 0.929, "r²SCAN+rVV10": 0.896, "RPBE": 0.872}, "barrier for exchange with a surface atom": {"PBEsol": 0.85, "r²SCAN+rVV10": 1.459, "RPBE": 0.872}, "adsorption energy": {"PBEsol": -6.064, "r²SCAN+rVV10": -5.109, "RPBE": -4.635}}, "agreement_between_methods": ["The barrier for hopping spans 0.057 eV among these 3 methods, or 6% of their mean size.", "The adsorption energy spans 1.429 eV among these 3 methods, or 27% of their mean size.", "Of the easiest hop and exchange, the easiest hop is lower in r²SCAN+rVV10, while exchange is lower in PBEsol, while the two lie within 0.02 eV in RPBE.", "They agree on the sign of each energy that more than one of them gives."], "rates_per_second": {"about": "At 25, 100, 250 and 400 °C, for crossing one copy of that saddle from the site that its barrier counts from, by transition-state theory with no tunnelling or recrossing. Every method takes PBEsol's prefactors, which treat the adatom alone, on a held slab, as a quantum harmonic oscillator. The prefactors haven't been checked against measurements, and an error of 0.1 eV in a barrier changes a rate 49-fold at 25 °C and 5.6-fold at 400 °C.", "hopping, in the easiest direction": {"prefactor": "3.1e12, 3.1e12, 3.1e12, 3.1e12 (from vibrations of 3.5, 3.5 and 5.6 THz at the site, and 3.7 and 6.0 THz across the saddle)", "PBEsol": "6.1e-4, 8.8e-1, 3.5e3, 3.4e5", "r²SCAN+rVV10": "2.2e-3, 2.4e0, 7.2e3, 6.0e5", "RPBE": "5.6e-3, 5.2e0, 1.2e4, 9.1e5", "fastest_over_slowest": "9.2, 5.9, 3.5, 2.7"}, "exchange with a surface atom": {"prefactor": "3.1e12, 3.1e12, 3.1e12, 3.1e12 (assumed to be that for hopping in the easiest direction, so these rates may be tenfold off or more)", "PBEsol": "1.3e-2, 1.0e1, 2.0e4, 1.3e6", "r²SCAN+rVV10": "6.8e-13, 6.1e-8, 2.7e-2, 3.7e1", "RPBE": "5.6e-3, 5.2e0, 1.2e4, 9.1e5", "fastest_over_slowest": "2.0e10, 1.7e8, 7.4e5, 3.6e4"}}, "routes_in_PBEsol": {"barrier for hopping, in the easiest direction": "Routes of this height span the whole plane. On the corrected potential one of them has 1 move, of 2.5 Å, and advances by (2.5, 0.0) Å.", "barrier for exchange with a surface atom": "On the corrected potential the Co atom that is pushed out ends 3.7 Å from where the adatom was."}, "sites_and_saddles_in_PBEsol": {"lowest site": {"place": "a fourfold hollow", "nearest_neighbours_A": "4 Co at 2.37", "height_over_the_clean_slab's_outermost_atom_A": 1.6, "most_displaced_atom_of_the_slab": "Co, by 0.06 Å", "adatom's_Bader_charge_e": -0.22, "adatom's_Hirshfeld_moment_muB_along_the_top_layer's": 1.7, "change_in_the_work_function_eV": -0.25, "atoms_around_the_adatom_A": "Ru 0.00 0.00 0.00; Co 1.27 1.28 -1.54; Co 1.27 -1.28 -1.54; Co -1.28 1.28 -1.54; Co -1.28 -1.28 -1.54; Co 0.00 0.00 -3.13; Co 2.51 0.00 -3.13; Co 0.00 2.51 -3.13; Co 0.00 -2.51 -3.13; Co -2.51 0.00 -3.13"}, "saddle of the hop": {"energy_over_the_lowest_site_eV": 0.929, "place": "a bridge", "nearest_neighbours_A": "2 Co at 2.23", "height_over_the_clean_slab's_outermost_atom_A": 1.7, "most_displaced_atom_of_the_slab": "Co, by 0.12 Å", "adatom's_Bader_charge_e": -0.11, "adatom's_Hirshfeld_moment_muB_along_the_top_layer's": 1.93, "change_in_the_work_function_eV": -0.27, "adatom's_rough_share_of_the_motion_along_the_path": 0.92, "atoms_around_the_adatom_A": "Ru 0.00 0.00 0.00; Co 1.30 0.00 -1.81; Co -1.30 0.00 -1.81; Co -1.24 -2.45 -1.63; Co 1.24 -2.44 -1.63; Co -1.24 2.45 -1.63; Co 1.24 2.45 -1.63; Co 0.00 -1.30 -3.29; Co 0.00 1.30 -3.29; Co -3.76 0.00 -1.73; Co 3.76 0.00 -1.73"}, "saddle of the exchange": {"energy_over_the_lowest_site_eV": 0.85, "nearest_neighbours_A": "1 Co at 2.26, 2 Co at 2.28, 1 Co at 2.51, 1 Co at 2.57", "height_over_the_clean_slab's_outermost_atom_A": 0.96, "most_displaced_atom_of_the_slab": "Co, by 1.10 Å, with its neighbours 2 Co at 2.20, 1 Ru at 2.26, 1 Co at 2.27 Å", "adatom's_Bader_charge_e": -0.21, "adatom's_Hirshfeld_moment_muB_along_the_top_layer's": 1.13, "change_in_the_work_function_eV": 0.12, "adatom's_rough_share_of_the_motion_along_the_path": 0.44, "atoms_around_the_adatom_A": "Ru 0.00 0.00 0.00; Co -1.56 -1.56 -0.47; Co 1.88 -0.93 -0.90; Co -0.93 1.88 -0.90; Co 0.42 0.42 -2.44; Co 1.70 1.70 -0.89; Co 0.23 -1.98 -2.29; Co -1.98 0.23 -2.29; Co -0.82 -3.59 -0.91; Co -3.59 -0.82 -0.91; Co 1.63 -3.35 -1.00; Co -3.36 1.63 -1.00; Co 2.93 0.41 -2.51; Co 0.41 2.93 -2.51; Co -2.19 -2.19 -2.57"}, "end of the exchange": {"nearest_neighbours_A": "1 Co at 2.40, 3 Co at 2.46, 1 Co at 2.49, 2 Co at 2.53, 2 Co at 2.58", "height_over_the_clean_slab's_outermost_atom_A": 0.16, "most_displaced_atom_of_the_slab": "Co, by 2.47 Å, with its neighbours 1 Co at 2.26, 1 Co at 2.33, 1 Co at 2.34, 1 Ru at 2.40 Å", "place": "in the place of the atom that it pushed out", "adatom's_Bader_charge_e": -0.23, "adatom's_Hirshfeld_moment_muB_along_the_top_layer's": 0.88, "change_in_the_work_function_eV": -0.18, "atoms_around_the_adatom_A": "Ru 0.00 0.00 0.00; Co -1.38 -1.37 1.40; Co -1.29 1.23 -1.69; Co 1.23 -1.29 -1.69; Co 1.25 1.25 -1.72; Co -1.28 -1.28 -1.71; Co -0.02 2.52 -0.17; Co 2.52 -0.02 -0.17; Co -0.05 -2.58 -0.09; Co -2.58 -0.05 -0.10; Cu -0.02 -0.02 -3.49; Co 2.49 2.48 -0.16; Co -2.53 2.46 -0.15; Co 2.47 -2.54 -0.15; Co -2.55 -2.55 -0.13"}}, "clean_surface": {"work_function_eV": {"PBEsol": 4.62, "r²SCAN+rVV10": 4.46, "RPBE": 4.18}, "top_layer's_d_band_centre_from_the_Fermi_level_eV": {"PBEsol": {"Co": -1.38}}, "largest_Hirshfeld_moment_of_an_atom_muB": {"PBEsol": 1.8, "r²SCAN+rVV10": 1.96, "RPBE": 1.87}}, "free_atom": {"moment_muB": {"PBEsol": 4.0, "r²SCAN+rVV10": 4.0, "RPBE": 4.0}}, "run_times": ["r²SCAN+rVV10 relaxation of a bulk metal in the DFT code (1 atoms): 8 s on 8 vCPUs (AMD EPYC).", "r²SCAN+rVV10 relaxation of a clean slab (96 atoms): 683 s on 16 vCPUs (AMD EPYC).", "PBEsol relaxation of a bulk metal in the DFT code (1 atoms): 7 s on 8 vCPUs (AMD EPYC).", "PBEsol relaxation of a clean slab, 2 runs (96 atoms): 66 to 323 s each on 16 vCPUs (AMD EPYC).", "search for sites and paths on the learned potential PET-OMat-S v1.0.0 (97 atoms): 121 s on 8 vCPUs (AMD EPYC).", "PBEsol single points that steer the search in the DFT code, 3 runs (97 atoms): 262 to 1,420 s each on 16 vCPUs (AMD EPYC, Intel Xeon, Intel Xeon 6975P-C).", "search for sites and paths on the learned potential PET-OMat-S v1.0.0, corrected to the DFT points so far, 2 runs (97 atoms): 202 to 219 s each on 8 vCPUs (AMD EPYC).", "PBEsol points that settle a minimum, and its search for lower states, in the DFT code, 2 runs (97 atoms): 748 to 1,261 s each on 16 vCPUs (AMD EPYC).", "PBEsol points that settle a saddle, and its search for lower states, in the DFT code, 2 runs (97 atoms): 683 to 875 s each on 16 vCPUs (AMD EPYC).", "PBEsol single point of a clean slab, with the search for lower states, in the DFT code (96 atoms): 542 s on 16 vCPUs (AMD EPYC).", "PBEsol states of a free atom in the DFT code (1 atoms): 14 s on 8 vCPUs (AMD EPYC).", "PBEsol single points for the adatom's vibrations in the DFT code, 2 runs (97 atoms): 891 to 2,243 s each on 16 vCPUs (Intel Xeon).", "r²SCAN+rVV10 single point of a clean slab, with the search for lower states, in the DFT code (96 atoms): 1,001 s on 16 vCPUs (AMD EPYC).", "r²SCAN+rVV10 states of a free atom in the DFT code (1 atoms): 43 s on 8 vCPUs (AMD EPYC).", "r²SCAN+rVV10 points that settle a minimum, and its search for lower states, in the DFT code (97 atoms): 565 s on 32 vCPUs (AMD EPYC).", "r²SCAN+rVV10 points that settle a saddle, and its search for lower states, in the DFT code, 2 runs (97 atoms): 1,489 to 4,076 s each on 32 vCPUs (AMD EPYC 9755).", "RPBE relaxation of a bulk metal in the DFT code (1 atoms): 6 s on 8 vCPUs (AMD EPYC).", "RPBE relaxation of a clean slab, 2 runs (96 atoms): 66 to 321 s each on 16 vCPUs (AMD EPYC).", "RPBE single point of a clean slab, with the search for lower states, in the DFT code (96 atoms): 498 s on 16 vCPUs (AMD EPYC).", "RPBE states of a free atom in the DFT code (1 atoms): 16 s on 8 vCPUs (AMD EPYC).", "RPBE points that settle a minimum, and its search for lower states, in the DFT code (97 atoms): 850 s on 16 vCPUs (AMD EPYC).", "RPBE points that settle a saddle, and its search for lower states, in the DFT code, 2 runs (97 atoms): 669 to 1,227 s each on 16 vCPUs (AMD EPYC, Intel Xeon)."]}